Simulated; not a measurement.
{"film": "TiSi2", "face": "C54-TiSi₂(131)", "precursor": "TiI4", "co_reactants": ["Si3H8"], "about": "A calculated cycle of thermal atomic layer deposition (ALD), in growth on one face of the film itself, so it says nothing of nucleation on another material. Its values are calculated, and use a measurement only where they say so. The precursor and the process may never have been tried, and volatility wasn't calculated. * marks an adsorbed species, (g) a gas and (s) a solid. Formulas show which atoms are joined, and no multiple bonds.", "caveat": "In rev-vdW-DF2's tests of this slab with Cl, CO and an adatom, a finer k-mesh than the energies' moved an energy of adsorption by up to 0.01 eV (0.8%), a wider cell (where the site was the same) by 0.008 eV (0.5%), and more held layers by 0.01 eV (0.7%), where the percentages are of those energies' mean size. By rev-vdW-DF2's static energies this ending would take up more Si even at the film's Si-poor limit, so a lone fragment here binds to a face that would probably be partly covered. The film is taken to be this form of the crystal, though it may grow in another, or be amorphous.", "series": ["Thermal ALD on C54-TiSi₂(131) with Si3H8, in which the metal's precursor changes", "Thermal ALD on C54-TiSi₂(131) from TiI4, in which the co-reactant changes", "Thermal ALD from TiI4 and Si3H8, in which the film or its face changes"], "conditions": "TiI4 at 10 Pa for 2 s, then Si3H8 at 100 Pa for 10 s, each followed by 5 s in vacuum.", "method": {"slab": "The slab was cut from the crystal at rev-vdW-DF2's lattice (a = 4.805, b = 8.267, c = 8.541 Å), and is 7.5 Å thick, with its lowest 50% of atoms held and Si and Ti outermost. In rev-vdW-DF2 its surface energy is 10% above that of the lowest face that was tried, (111), at chemical potentials midway between those of the film's equilibria with its two neighbouring solids.", "dft": "Plane-wave PAW DFT in our DFT code. Each adsorbed fragment and each step was calculated alone on a slab about 11 to 14 Å wide. Learned potentials proposed poses and paths, and rev-vdW-DF2 gave the structures and the adsorbates' harmonic vibrations. r²SCAN+rVV10, optB88-vdW and RPBE are single points on those. optB88-vdW is close kin to rev-vdW-DF2, so their agreement shows little. RPBE has no dispersion, and can leave a molecule unbound on those structures, which acts as a false barrier to its landing, so its kinetics means little for bulky precursors.", "network": "The steps were listed by rule: the loss of each ligand, the scissions of small fragments, chosen transfers of H and of ligands, and the ways to volatile products. A step outside that list may be faster. A metal complex or silane that any of our cycles doses is taken only in the pose in which it lands, even where a step makes it on the face. Some have a form that is lower by 0.2 to about 2 eV, so such a step can be far too slow.", "rates": "Harmonic transition-state theory, on the adsorbates' own modes less a saddle's lowest, with those under 50 cm⁻¹ raised to that, and ideal gases with their full entropy. There's no tunnelling, and equivalent paths count once. Diffusion and a molecule's landing in its adsorbed state are assumed to have no barrier. An atom joins or leaves a solid, with no barrier, as a bare adatom. On a flat face a lone one usually lies well above the solid, so the last ligand may leave more easily at a real step or island. A metal atom can also do so with one of the face's O, as at a kink, and in a further run with one halogen. Either can give etching, which may or may not be real. Where DFT's layers of a compound film's own elements, or of Al or Zn, gather into islands, atoms also pass straight between those and the solids, which can speed etching as well as growth, though a step's values are a lone adatom's. Other atoms first have to leave theirs.", "simulation": "Our own mean-field rate equations, with 15 sites a nm² and nothing fitted to measurements, ran from the clean face for up to 100 cycles. Residues can go on building up for thousands, so even a growth that isn't marked as still changing may later fall, or stop. By-products never return, one with a metal, Si or B but no C or H leaves no faster than its vapour pressure in that functional allows (where it isn't also a reactant, and the calculated solids and 100 Pa of O2 can make it up; RPBE's is often many powers of ten above the others', and can give false etching), and the face keeps its structure. In a cycle, residues stay on top and block the face, and a solid that their chemical potentials favour is only noted. The precursor was also run by itself, on the steps that all its cycles on this face share, and once more with its metal's carbides, nitrides, oxides and phosphides free to grow and one atomic layer of the film within reach. Any carbon of its own can also become graphite, with no barrier, in a third such run, and in no other. In those three its own O, and its N except on a nitride, are crowded as its other fragments are. No other solid has a surface of its own, so the model can miss the growth of an oxide that ends a real window. The cycles ended sooner only where they repeated exactly, or were very slow to integrate. Any others are marked as still changing if their deposit varied by over 5% plus 0.005 atoms a nm² in the last 30, unless they swing. A swing's mean can depend on the time steps. The metal and each calculated compound of the film's two elements can grow, with no barrier to nucleation or to mixing, though a bare metal atom reaches a compound only through its pure solid, and one atomic layer of the earlier film can react in each cycle, or in the whole of a reactant's run by itself. Many windows rest on that depth. Si or B that nothing takes up stays adsorbed, so its dose limits itself by assumption. Bare foreign adatoms that are under 1e-20 a site name no solid, unless the face also holds islands of them, or bare carbon chains. A gas whose solids weren't calculated is assumed to have another halide's vapour pressure: TiI3 takes TiBr3's. In rev-vdW-DF2 at 300 °C, 37 pairs of one metal's like chlorides, bromides and iodides, of which at least one was under 100 Pa, differed by a mean 0.8 powers of ten (6% of the free energy of vaporisation), and Mo's and Rh's fluorides by up to 4.", "crowding": "A fragment's binding weakens as in DFT's layers of it, or of one with the same two or more atoms other than H, and steeply beyond the densest, which a small cell can make too sharp for a large ligand. Any other, and NH3, is raised by the layer's spreading pressure times its van der Waals footprint, and if it's volatile by at most its binding. Any attraction in DFT's layers is left out, unless single atoms gather into islands. A gas with a calculated vapour pressure counts as volatile above 1e-4 Pa, a sharp switch that can itself start or stop the growth. Only this cycle's own layers lend their curves, so another cycle on this face may crowd the same fragment differently. A molecule that may lie on top of the layer takes almost no room, so one that evaporates slowly can pile up past a layer. A metal complex's saddle is raised as its reactants are, and any other by the mean of its two sides. There are no hydrogen bonds between unlike species, so NH3 and H2O are hindered too much. In 5678 of our rev-vdW-DF2 calculations of a fragment or a saddle in a layer of another, made after this rule was chosen, the mean rise was 0.52 eV, and 0.80 eV by this rule, whose mean error was 0.50 eV (77% of the rises' mean size). 40% of those layers were of O, CO, Cl or F, and 75% on pure metals. A full layer can jam, since a step's products need their whole size in it, which can give a false lack of growth. Growth can be very sensitive to those sizes: making one residue 7% smaller cut one cycle's a hundredfold, and giving fragments that differ only in H their own sizes, in place of one, moved some onsets by over 200 K, in several functionals alike. The model also assumes that H crowds only H, that bare metal atoms crowd only each other, that a co-reactant's own O, N, halogen, Si, B, Al or Zn species crowd only each other (but for O beside a halide or oxide precursor), and that all the rest crowd each other. In DFT's layers those groups do crowd each other. The assumption stands in for a real layer's defects and for reactions on top of it, so the groups' amounts can add up to more than a real face holds. One further run has a single group."}, "checks_against_measurements": ["This model missed our pass mark against published processes (70% of each outcome right, and temperatures within 50 K, better than guessing their median and 75% in order). So did an earlier version, whose cases guided its changes. It ran at its own doses, on flat faces, and is fitted to no case, but wasn't built blind to any. Growth counted, self-limited or not, at any temperature that the paper tried, unless one foreign solid stayed favoured. The figures are rev-vdW-DF2's. Its new cases are too few for a pass. Of 6 processes that grew the metal, it grew it in 3, but all of those are just old cases with one more dose. In 6 that grew an oxide or a nitride, it grew no metal, but nothing else either. For 7 precursors, its temperatures of decomposition were a mean 219 K from the published ones (42% of the absolute temperature; +162 K with its sign), or 120 K (23%; +40 K) if their carbon can become graphite, against 85 K for guessing their median. Many of the published ones are only upper bounds, and one is disputed. On the old cases, which are no test of the changes, it grew the metal in 19 of the 24 that did (RPBE in 4, and rev-vdW-DF2 in 2 if every adsorbate crowds every other), and wrongly in 3 of the 11 that didn't. It was off by 78 K (16%; +58 K) in 18 lowest reported temperatures of growth, against 47 K for guessing, and by 267 K (50%; +255 K) in 8 of decomposition, or 126 K (24%; +37 K) with graphite, against 86 K. Temperatures outside 50 to 650 °C count as those ends, and without graphite 9 of the 15 precursors didn't decompose below 650 °C. Most of the processes that grew the metal burn the ligands of Ru, Rh or Ir, and none confirms the model's growth from a chloride, or of a silicide or an aluminide.", "The model also missed our pass mark on published processes for Co, Cu, Ni, Pt, W and four nitrides, with no silicide or aluminide among them. They were listed beforehand, but the model was then changed after runs on closely related cycles, and a few weren't calculated. In rev-vdW-DF2 it grew the metal in 13 of 15 that did (7 if every adsorbate crowds every other, and 4 in RPBE), though two of those were only a Cu precursor's own decomposition. The count stayed at 13 until more of nitrogen's steps were added, which made it 14, but that came after these results had been seen, so the gain is no test. It grew the metal in just 2 of 12 more that had been set aside as poorer tests. It grew a conducting nitride in 2 of 10 that did, and only from 450 °C. Of 28 that gave an oxide, another nitride or nothing, it wrongly grew the conductor in 11 (4 with that crowding), and nothing in 14. With O₂ or O₃ as the only co-reactant, all 12 processes of Co, Cu, Ni and W really gave oxides, but it gave the metal in 7. It was off by a mean 122 K (23% of the absolute temperature; +89 K with its sign) in 11 lowest reported temperatures of growth, most of all on the nitrides, against 79 K for guessing their median. In 11 temperatures of decomposition, many only bounds and none on Cu or Ni, it was off by 264 K (51%; +264 K), or 135 K (26%; +84 K) with graphite, against 66 K. Those figures count as 650 °C the 2 that didn't grow below that, and the 7 that didn't decompose (1 with graphite).", "Against the tabulated enthalpies of 26 whole reactions of 12 precursors (halides, carbonyls and RuO₄), for each molecule of precursor, the mean absolute error was 1.57 eV (47% of the mean size) in rev-vdW-DF2, 1.59 (47%) in r²SCAN+rVV10, 1.94 (57%) in optB88-vdW and 1.76 (52%) in RPBE. Every one was too far uphill in every method, so the methods' spread doesn't show this error. VASP repeated three of them in all but RPBE, and was a further 0.05 to 0.36 eV uphill (2% to 13% of the error). In rev-vdW-DF2, 93 differences between them of over 0.3 eV (5.1 on average) were 15% off, and 95% had the right sign. So rev-vdW-DF2 missed our pass mark (0.5 eV and 15%). For 3 that burn two precursors' ligands, the mean absolute error was 5.53 eV (8.9% of the mean size) in rev-vdW-DF2, 4.46 (7.1%) in r²SCAN+rVV10, 5.67 (9.1%) in optB88-vdW and 4.88 (7.8%) in RPBE. So rev-vdW-DF2 missed our pass mark (the same).", "Against 15 barriers of small molecules on Ru, Rh, Ir and NiAl, derived from measurements (three are those of functionals that match molecular beams, one of them RPBE), the mean absolute error was 0.41 eV (46% of the mean size) in rev-vdW-DF2, 0.50 (55%) in r²SCAN+rVV10, 0.35 (39%) in optB88-vdW and 0.16 (18%) in RPBE. On average rev-vdW-DF2 put the 7 from the gas 0.56 eV (77%) too low, the 5 splittings on the surface 0.29 eV (31%) too low and the 3 recombinations 0.28 eV (22%) too high. In rev-vdW-DF2, 29 differences between them of over 0.2 eV (0.87 on average) were 58% off, and 86% had the right sign. So rev-vdW-DF2 missed our pass mark (0.2 eV and 25%, with differences under 50% off and 85% right in sign). RPBE met it. Trends between faces are barely tested. No measured case had a halogen, a precursor or a large ligand, or was on Mo or a silicide.", "Against 9 binding energies of H, O and small molecules on Ru, Rh and Ir, derived from measurements, the mean absolute error was 0.33 eV (29% of the mean size) in rev-vdW-DF2, 0.49 (43%) in r²SCAN+rVV10, 0.33 (29%) in optB88-vdW and 0.29 (25%) in RPBE. In rev-vdW-DF2, all of them were too strong. RPBE's error is mostly that of NH₃ and two alkanes, which it binds too weakly or not at all. In rev-vdW-DF2, 7 differences between them of over 0.2 eV (0.61 on average) were 25% off, and 100% had the right sign. So rev-vdW-DF2 missed our pass mark (0.2 eV and 25%, with differences under 50% off and 85% right in sign). Trends between faces are barely tested. No measured case had a halogen, a precursor or a large ligand, or was on Mo or a compound."], "this_network": {"fragments": 31, "steps": {"with a saddle": 31, "with no saddle on their lowest proposed path": 7, "with an estimated top": 2, "dropped, since a fragment of theirs falls apart by itself": 2, "left out for want of a value": 1}, "layers": 6, "left_out": ["SiI* + H* → HI* + Si*"]}, "how_steps_are_given": "Each functional's list is the reaction energy and the barrier (electronic, in eV), and log10 of the rate constant per second at 200, 300 and 400 °C. All are for the bare face, and count from reactants that lie apart, so crowding changes them. A rate is the constant times each reactant's coverage, and a landing's is for one site at its dose's pressure. The bonds and the prefactor are rev-vdW-DF2's, and the prefactor goes with the electronic barrier at 300 °C. The lists of fastest steps rank only scissions, chosen transfers and desorption, and not additions or most other reverse steps, which may be faster.", "cycle": {"simulation": "rev-vdW-DF2's at 375 °C", "outcome": "self-limited growth", "its last cycle's balance for each Ti atom, to two figures, without traces but with side reactions, which an endless supply of gas can make huge": "1.2 TiI4(g) + 1.2 Si3H8(g) → TiSi2(s) + 0.23 TiI3(g) + 0.59 SiI4(g) + 0.88 SiI2(g) + 0.075 SiH3I(g) + 4.6 H2(g)", "doubt": "For its gases to leave at 375 °C, the model's crowding has to weaken their binding: SiI4's by at least 2.0 eV and TiI3's by at least 2.1 eV. On a real face they may stay, or react in another way.", "route": "One closed route along that cycle's net flows, for one unit of TiSi2. Others run beside it, so its net reaction needn't be the balance.", "net": {"reaction": "TiI4(g) + Si3H8(g) → TiSi2(s) + SiI4(g) + 4 H2(g)", "electronic energy, and free energy at 200, 300 and 400 °C with each gas at 1 bar, in eV": {"rev-vdW-DF2": [-0.42, -1.8, -2.05, -2.31], "r²SCAN+rVV10": [-0.21, -1.59, -1.85, -2.1], "optB88-vdW": [0.12, -1.27, -1.52, -1.78], "RPBE": [0.28, -1.1, -1.36, -1.62]}, "agreement": "The functionals agree on the sign at 300 °C, where they differ by up to 0.69 eV, or 41% of its mean size.", "by_other_methods": {"about": "Enthalpy at 298 K, partly from measurement. The gases and the solid's free atoms are in each method, in Gaussians, with rev-vdW-DF2's vibrations. The atoms condense by their elements' measured enthalpies of sublimation (CRC Handbook, 2000), and a compound forms from its elements in rev-vdW-DF2. It has no spin–orbit coupling, whose lowering of a heavy atom would put deposition further downhill. No rate or simulation uses it. Against the tabulated enthalpies of 12 reductions of gaseous halides and oxides by H₂, the mean absolute error was 0.46 eV (20% of the mean size) in ωB97M-V, 0.55 (23%) in ωB97M(2) and 0.35 (15%) in CCSD(T). So ωB97M-V missed our pass mark (0.5 eV and 15%). On the 26 reactions by which the slabs' methods were checked, the mean absolute error was 0.72 eV (21% of the mean size) in ωB97M-V, 0.85 (25%) in ωB97M(2) and 0.32 (9.4%) in CCSD(T). On the 3 that burn ligands, the mean absolute error was 1.68 eV (2.7% of the mean size) in ωB97M-V, 1.68 (2.7%) in ωB97M(2) and 0.32 (2.1%) in CCSD(T) (on the 1 that gave a value). No scored case had Rh or Ir.", "enthalpy_at_25_°C_eV": {"CCSD(T)": -1.04, "ωB97M-V": -1.75, "ωB97M(2)": -0.83}}}, "doses": [{"dose": "TiI4", "sum": "TiI4(g) + 3 Si* → TiSi2(s) + SiI4(g)", "steps": [{"step": "TiI4(g) → TiI4*", "rev-vdW-DF2": [-4.06, 0.0, 3.5, 3.5, 3.5], "r²SCAN+rVV10": [-4.24, 0.0, 3.5, 3.5, 3.5], "optB88-vdW": [-3.95, 0.0, 3.5, 3.5, 3.5], "RPBE": [-1.98, 0.0, 3.5, 3.5, 3.5]}, {"step": "TiI4* → TiI3* + I*, with no saddle by assumption", "note": "Many starts of TiI4* fell apart as they relaxed on the learned potential PET-MAD, so the simulation lets it split and rejoin with no saddle, beside any path that has one. DFT didn't test that.", "reaction_energy_eV": {"rev-vdW-DF2": -0.58, "r²SCAN+rVV10": -0.61, "optB88-vdW": -0.66, "RPBE": -0.87}}, {"step": "TiI3* → TiI2* + I*", "rev-vdW-DF2": [-0.24, 0.16, 10.8, 11.1, 11.4], "r²SCAN+rVV10": [-0.24, 0.15, 10.9, 11.2, 11.4], "optB88-vdW": [-0.33, 0.14, 11.1, 11.3, 11.5], "RPBE": [-0.48, 0.1, 11.5, 11.7, 11.8], "bonds_at_the_saddle": "Ti–I 3.61 Å", "log10_prefactor": 12.6}, {"step": "TiI2* → TiI* + I*", "rev-vdW-DF2": [0.66, 0.76, 4.4, 5.8, 6.8], "r²SCAN+rVV10": [0.69, 0.82, 3.7, 5.2, 6.3], "optB88-vdW": [0.64, 0.77, 4.3, 5.8, 6.8], "RPBE": [0.63, 0.76, 4.4, 5.8, 6.8], "bonds_at_the_saddle": "Ti–I 4.04 Å", "log10_prefactor": 12.5}, {"step": "TiI* → Ti* + I*", "rev-vdW-DF2": [0.69, 0.69, 4.8, 6.1, 7.0], "r²SCAN+rVV10": [0.78, 0.78, 4.1, 5.5, 6.5], "optB88-vdW": [0.67, 0.68, 4.9, 6.2, 7.1], "RPBE": [0.69, 0.69, 4.8, 6.1, 7.0], "bonds_at_the_saddle": "Ti–I 3.93 Å", "log10_prefactor": 12.2}, {"step": "Si* + I* → SiI*", "note": "Its lowest proposed path had no saddle. Any further barrier is the height of a pose on that path over the lowest one.", "rev-vdW-DF2": [0.51, 0.51, 7.5, 8.6, 9.3], "r²SCAN+rVV10": [0.52, 0.52, 7.4, 8.5, 9.2], "optB88-vdW": [0.56, 0.56, 7.0, 8.1, 8.9], "RPBE": [0.53, 0.54, 7.3, 8.4, 9.1], "log10_prefactor": 13.1}, {"step": "SiI* + I* → SiI2*", "note": "In DFT further bonds parted beyond its top.", "rev-vdW-DF2": [1.29, 1.29, -0.7, 1.7, 3.5], "r²SCAN+rVV10": [1.4, 1.4, -1.9, 0.8, 2.7], "optB88-vdW": [1.26, 1.26, -0.4, 2.0, 3.8], "RPBE": [1.21, 1.21, 0.1, 2.4, 4.1], "bonds_at_the_saddle": "Si–I 2.84 Å", "log10_prefactor": 13.1}, {"step": "SiI2* + I* → SiI3*", "rev-vdW-DF2": [0.37, 0.4, 8.4, 9.1, 9.6], "r²SCAN+rVV10": [0.46, 0.51, 7.2, 8.2, 8.8], "optB88-vdW": [0.44, 0.46, 7.8, 8.6, 9.2], "RPBE": [0.53, 0.56, 6.6, 7.7, 8.4], "bonds_at_the_saddle": "I–Si 3.16 Å", "log10_prefactor": 12.6}, {"step": "SiI3* + I* → SiI4(g)", "note": "No minimum was found for SiI4*, whose pieces stand for it.", "rev-vdW-DF2": [4.29, 4.29, -28.5, -20.7, -15.3], "r²SCAN+rVV10": [4.25, 4.25, -28.1, -20.4, -15.0], "optB88-vdW": [4.36, 4.36, -29.1, -21.2, -15.7], "RPBE": [2.66, 2.66, -11.1, -6.3, -3.0], "log10_prefactor": 17.1}, {"step": "Ti* → Ti(s)", "reaction_energy_eV": {"rev-vdW-DF2": -0.28, "r²SCAN+rVV10": -0.21, "optB88-vdW": -0.27, "RPBE": -0.27}}, {"step": "1/2 Ti(s) + Si* → 1/2 TiSi2(s)", "times": "2", "reaction_energy_eV": {"rev-vdW-DF2": -0.21, "r²SCAN+rVV10": -0.22, "optB88-vdW": -0.13, "RPBE": -0.18}}]}, {"dose": "Si3H8", "sum": "Si3H8(g) → 4 H2(g) + 3 Si*", "steps": [{"step": "Si3H8(g) → Si3H8*", "rev-vdW-DF2": [-2.23, 0.0, 4.9, 4.9, 4.8], "r²SCAN+rVV10": [-2.44, 0.0, 4.9, 4.9, 4.8], "optB88-vdW": [-1.89, 0.0, 4.9, 4.9, 4.8], "RPBE": [-0.68, 0.0, 4.9, 4.2, 3.4]}, {"step": "Si3H8* → SiH3SiHSiH3* + H*, with no saddle by assumption", "note": "Many starts of Si3H8* fell apart as they relaxed on the learned potential PET-MAD, so the simulation lets it split and rejoin with no saddle, beside any path that has one. DFT didn't test that.", "reaction_energy_eV": {"rev-vdW-DF2": -0.62, "r²SCAN+rVV10": -0.6, "optB88-vdW": -0.65, "RPBE": -0.61}}, {"step": "SiH3SiHSiH3* → SiH3SiH* + SiH3*", "rev-vdW-DF2": [-0.83, 0.06, 12.2, 12.3, 12.4], "r²SCAN+rVV10": [-0.87, 0.05, 12.3, 12.4, 12.4], "optB88-vdW": [-0.72, 0.06, 12.1, 12.2, 12.3], "RPBE": [-0.83, 0.06, 12.1, 12.2, 12.3], "bonds_at_the_saddle": "Si–Si 2.72 Å", "log10_prefactor": 12.8}, {"step": "SiH3SiH* → SiH3* + SiH*", "rev-vdW-DF2": [-0.61, 0.08, 11.8, 12.0, 12.1], "r²SCAN+rVV10": [-0.71, 0.09, 11.8, 11.9, 12.0], "optB88-vdW": [-0.67, 0.09, 11.8, 11.9, 12.0], "RPBE": [-0.66, 0.12, 11.4, 11.6, 11.8], "bonds_at_the_saddle": "Si–Si 3.07 Å", "log10_prefactor": 12.7}, {"step": "SiH3* → SiH2* + H*", "times": "2", "rev-vdW-DF2": [-0.07, 0.37, 9.9, 10.6, 11.0], "r²SCAN+rVV10": [-0.07, 0.4, 9.7, 10.3, 10.8], "optB88-vdW": [-0.06, 0.36, 10.0, 10.7, 11.1], "RPBE": [-0.03, 0.41, 9.5, 10.2, 10.7], "bonds_at_the_saddle": "Si–H 2.75 Å", "log10_prefactor": 13.8}, {"step": "SiH2* → SiH* + H*", "times": "2", "rev-vdW-DF2": [0.02, 0.31, 10.5, 11.0, 11.4], "r²SCAN+rVV10": [0.13, 0.35, 10.1, 10.7, 11.1], "optB88-vdW": [0.03, 0.34, 10.2, 10.7, 11.2], "RPBE": [0.09, 0.32, 10.4, 10.9, 11.3], "bonds_at_the_saddle": "Si–H 2.15 Å", "log10_prefactor": 13.7}, {"step": "SiH* → Si* + H*", "times": "3", "rev-vdW-DF2": [-0.06, 0.19, 11.5, 11.9, 12.1], "r²SCAN+rVV10": [-0.04, 0.22, 11.2, 11.6, 11.8], "optB88-vdW": [-0.04, 0.22, 11.2, 11.6, 11.8], "RPBE": [-0.04, 0.19, 11.6, 11.9, 12.1], "bonds_at_the_saddle": "Si–H 1.98 Å", "log10_prefactor": 13.5}, {"step": "2 H* → H2*", "times": "4", "rev-vdW-DF2": [0.09, 0.53, 7.7, 8.7, 9.4], "r²SCAN+rVV10": [0.08, 0.51, 8.0, 8.9, 9.5], "optB88-vdW": [0.07, 0.58, 7.2, 8.2, 9.0], "RPBE": [0.02, 0.5, 8.0, 8.9, 9.6], "bonds_at_the_saddle": "H–H 1.12 Å", "log10_prefactor": 13.3}, {"step": "H2* → H2(g)", "times": "4", "rev-vdW-DF2": [0.39, 0.39, 10.4, 10.9, 11.3], "r²SCAN+rVV10": [0.43, 0.43, 9.9, 10.5, 11.0], "optB88-vdW": [0.38, 0.38, 10.4, 11.0, 11.3], "RPBE": [0.17, 0.17, 12.7, 12.8, 12.9], "log10_prefactor": 14.3}]}]}, "competing_reactions": {"fastest_steps_of_each_reactant_and_ligand": {"TiI4*": [{"step": "TiI4* → TiI3* + I*", "rev-vdW-DF2": [-0.58, 0.04, 12.2, 12.2, 12.3], "r²SCAN+rVV10": [-0.61, 0.05, 12.1, 12.2, 12.2], "optB88-vdW": [-0.66, 0.01, 12.5, 12.5, 12.5], "RPBE": [-0.87, 0.0, 12.6, 12.6, 12.6], "bonds_at_the_saddle": "Ti–I 3.20 Å", "log10_prefactor": 12.6}, {"step": "TiI4* + H* → TiI3* + HI*", "note": "Its lowest proposed path only rose, with no saddle, so the barrier is a lower bound for that path.", "rev-vdW-DF2": [0.93, 1.32, 0.3, 2.7, 4.4], "r²SCAN+rVV10": [0.97, 1.34, 0.1, 2.6, 4.3], "optB88-vdW": [0.89, 1.3, 0.5, 2.9, 4.5], "RPBE": [0.57, 1.15, 2.1, 4.2, 5.6], "log10_prefactor": 14.3}, {"step": "TiI4* + SiH3* → TiI3* + SiH3I*", "rev-vdW-DF2": [0.52, 1.29, -1.2, 1.3, 3.1], "r²SCAN+rVV10": [0.65, 1.56, -4.0, -1.0, 1.1], "optB88-vdW": [0.43, 1.19, 0.0, 2.3, 3.9], "RPBE": [0.3, 1.21, -0.3, 2.1, 3.7], "bonds_at_the_saddle": "Ti–I 3.04 Å, I–Si 3.00 Å", "log10_prefactor": 12.7}, {"step": "TiI4* → TiI4(g)", "rev-vdW-DF2": [4.06, 4.06, -24.5, -17.2, -12.1], "r²SCAN+rVV10": [4.24, 4.24, -26.5, -18.8, -13.4], "optB88-vdW": [3.95, 3.95, -23.3, -16.2, -11.2], "RPBE": [1.98, 1.98, -2.4, 1.1, 3.5], "log10_prefactor": 18.5}], "Si3H8*": [{"step": "Si3H8* → SiH3SiH2SiH2* + H*", "rev-vdW-DF2": [-0.61, 0.12, 13.0, 13.1, 13.1], "r²SCAN+rVV10": [-0.5, 0.28, 11.3, 11.7, 12.0], "optB88-vdW": [-0.65, 0.09, 13.0, 13.1, 13.1], "RPBE": [-0.66, 0.11, 13.0, 13.1, 13.1], "bonds_at_the_saddle": "Si–H 1.93 Å", "log10_prefactor": 14.1}, {"step": "Si3H8* → SiH3SiHSiH3* + H*, with no saddle by assumption", "values": "as above"}, {"step": "Si3H8* → SiH3SiHSiH3* + H*", "rev-vdW-DF2": [-0.62, 0.12, 12.1, 12.3, 12.5], "r²SCAN+rVV10": [-0.6, 0.14, 11.9, 12.1, 12.3], "optB88-vdW": [-0.65, 0.11, 12.2, 12.4, 12.6], "RPBE": [-0.61, 0.12, 12.1, 12.3, 12.5], "bonds_at_the_saddle": "Si–H 2.16 Å", "log10_prefactor": 13.4}, {"step": "Si3H8* → Si3H8(g)", "rev-vdW-DF2": [2.23, 2.23, -4.1, 0.1, 3.0], "r²SCAN+rVV10": [2.44, 2.44, -6.4, -1.8, 1.4], "optB88-vdW": [1.89, 1.89, -0.5, 3.1, 5.5], "RPBE": [0.68, 0.68, 12.4, 13.1, 13.1], "log10_prefactor": 19.7}]}, "the_precursor_alone": {"about": "One dose and purge of the precursor on the clean face at 400 °C, in rev-vdW-DF2's simulation.", "gases_given_off_less_taken_up_per_nm2": {"TiI4(g)": -3.5, "TiI3(g)": 1.2}, "left_on_each_nm2": {"SiI*": 4.1, "I*": 2.2, "TiI2*": 0.92, "TiI3*": 0.67, "Si*": 0.29}, "doubt": "For its gases to leave at 400 °C, the model's crowding has to weaken their binding: TiI3's by at least 2.0 eV. On a real face they may stay, or react in another way.", "one_of_its_routes": "TiI4(g) → TiI3(g) + I*", "steps": [{"step": "TiI4(g) → TiI4*", "values": "as above"}, {"step": "TiI4* → TiI3* + I*, with no saddle by assumption", "values": "as above"}, {"step": "TiI3* → TiI3(g)", "rev-vdW-DF2": [4.66, 4.66, -30.2, -21.8, -15.9], "r²SCAN+rVV10": [4.65, 4.65, -30.1, -21.7, -15.8], "optB88-vdW": [4.57, 4.57, -29.2, -21.0, -15.2], "RPBE": [2.96, 2.96, -12.1, -6.8, -3.1], "log10_prefactor": 19.2}]}, "by_thermodynamics": {"about": "Each reactant's most favourable overall reaction by itself or with the film, whatever its rate, among the calculated solids and this network's gases, by rev-vdW-DF2's free energy at 300 °C.", "TiI4": "none", "Si3H8": {"reaction": "Si3H8(g) → 3 Si(s) + 4 H2(g)", "electronic energy, and free energy at 200, 300 and 400 °C with each gas at 1 bar, in eV": {"rev-vdW-DF2": [-0.87, -2.29, -2.55, -2.82], "r²SCAN+rVV10": [-0.72, -2.15, -2.41, -2.68], "optB88-vdW": [-0.78, -2.2, -2.47, -2.74], "RPBE": [-0.21, -1.63, -1.89, -2.16]}, "agreement": "The functionals agree on the sign at 300 °C, where they differ by up to 0.66 eV, or 28% of its mean size."}}, "decomposition_in_the_gas": {"method": "Single points in Gaussian bases in our DFT code, on PBE0-D3(BJ) structures, for the single steps that a search with the learned potential OrbMol-v2 found likeliest. Saddles have transition-state theory's rates, and bonds that break without one a ceiling, from rejoining at every collision. The rates are for 10 Pa of the vapour in 100 Pa of N2, and are forward ones alone, so less is lost where the products rejoin. Surfaces, chains and routes of several steps aren't counted, and can be far faster. Against 5 measured rates of silanes' and aluminium alkyls' eliminations at high pressure, the rates were off by a mean factor of 18.1 in ωB97M-V, 19.8 in PBE0-D3(BJ) and 86.0 in r²SCAN-D4. As free-energy barriers, in ωB97M-V, 8 differences between them of over 0.2 eV (0.68 on average) were 29% off, and 100% had the right sign. So ωB97M-V missed our pass mark (tenfold, with differences under 50% off and 85% right in sign). No transition metal's rate was checked, nor the slowing at low pressure. These rates aren't in the simulation.", "TiI4": {"fastest_at_400_°C": "TiI4 → TiI3 + I", "doubts": ["Some of these results are doubtful; see the notes after them."], "log10 of a ceiling on the calculated channels' forward rate per second at 200, 300 and 400 °C": {"ωB97M-V": [-5.8, -2.7, -0.6], "PBE0-D3(BJ)": [-9.5, -5.7, -3.1], "r²SCAN-D4": [-12.3, -7.9, -4.9], "ωB97M(2)": [-12.8, -8.3, -5.2], "CCSD(T)": [-11.4, -7.2, -4.3]}, "notes_on_the_results": {"doubts": ["ωB97M-V's energy of TiI4 → TiI3 + I is 59 kJ/mol below CCSD(T)'s 280 (both electronic), so the main value is unsure."]}}, "Si3H8": {"fastest_at_400_°C": "Si3H8 → SiH3SiH + SiH4", "log10 of a ceiling on the calculated channels' forward rate per second at 200, 300 and 400 °C": {"ωB97M-V": [-6.4, -2.3, 0.6], "PBE0-D3(BJ)": [-8.8, -4.2, -1.2], "r²SCAN-D4": [-8.9, -4.2, -1.1], "ωB97M(2)": [-6.9, -2.7, 0.2], "CCSD(T)": [-7.0, -2.7, 0.2]}}}}, "simulated_growth": {"about": "Simulated every 25 °C. Growth is the metal's atoms a nm² in the last cycle, and counts from 0.15. It's unlimited, as in chemical vapour deposition, if it's over 30 or if a dose of the precursor by itself still deposits over a quarter as much after 200 to 1,900 s of it, on the shared steps, which lack any traps or routes that this cycle's add. That deposit may then still be changing, by tenfold or more. What one reactant deposits otherwise is named at about that share, and etching is a net loss of the metal. Such rates assume an endless supply of gas. Self-limited growth needn't be saturated, since the cycle may clear the residues that stop a reactant by itself. A window is where growth is self-limited, the metal's share of the deposit is within 9 at.% of the film's, the precursor doesn't go on depositing with its residues, and no foreign solid is named. One is named only if it's favoured at the end of every dose (in unlimited growth, of the precursor's), among the elements and the incomplete set of compounds, nearly all binary, that were calculated. The face also has to hold over one atom a nm² of each of its foreign elements, even if only in whole ligands, so a solid may be favoured within a window too. Of several, the one that gains most for each of its atoms is named, though another may be more stable. All four functionals put every checked deposition from a halide, a carbonyl or RuO4 too far uphill, by about half of its enthalpy's mean size, so a lack of growth, or etching, may be false even where they agree.", "doubt": "Up to 400 °C the film is etched as TiI3 (which is assumed to be as volatile as TiBr3) in only some functionals (375 to 400 °C in RPBE), so that may be their error. At 325 °C in rev-vdW-DF2 the face grows under a layer of TiI3*, whose volatility is assumed and whose size is rough, so that growth may be false. Whether rev-vdW-DF2 has a window rests on which adsorbates are assumed to crowd each other.", "rev-vdW-DF2": {"°C": [100, 150, 200, 250, 300, 350, 400], "Ti in a cycle": [0, 0, 0, 0, 0.11, 1.8, 2.3], "Si in a cycle": [0, 0, 0, 0, 0.22, 3.6, 4.6], "Ti from the precursor alone": [0, 0, 0, 0, 0.0053, -0.0093, -0.044], "at_300_°C_where_the_cycles_give_no_growth": {"left_on_each_nm2": {"Si*": 14, "TiI3*": 1.2, "TiI2*": 1.0, "I*": 0.79}, "most_limiting_step": "TiI* → Ti* + I*, in the dose and purge of Si3H8. Its barrier on the bare face is 0.69 eV. Made ten times faster both ways, it raises the growth a few cycles later from 0.11 to 0.43, the most of 16 tried that pile up no residue. Over the last 20 of 200 more cycles the mean growth is 0.43 with that haste, and 0.11 without. It makes a bare adatom, which real growth may not need."}}, "r²SCAN+rVV10": {"outcomes": {"50 to 350 °C": "no growth of TiSi2", "375 to 450 °C": "self-limited growth", "475 °C": "no growth of TiSi2", "500 to 650 °C": "etching; a dose converts or removes nearly all of the main solid within reach, so the amounts may depend on that assumed depth"}, "°C": [100, 150, 200, 250, 300, 350, 400], "Ti in a cycle": [0, 0, 0, 0, 0, 0.12, 1.3], "Si in a cycle": [0, 0, 0, 0, 0.0055, 0.24, 2.5], "Ti from the precursor alone": [0, 0, 0, 0, -0.027, "etches all within reach", "etches all within reach"], "at_350_°C_where_the_cycles_give_no_growth": {"left_on_each_nm2": {"Si*": 14, "I*": 1.3, "TiI3*": 1.2, "TiI2*": 0.7}, "most_limiting_step": "TiI* → Ti* + I*, in the dose and purge of Si3H8. Its barrier on the bare face is 0.78 eV. Made ten times faster both ways, it raises the growth a few cycles later from 0.12 to 0.64, the most of 17 tried that pile up no residue. Over the last 20 of 200 more cycles the mean growth is 0.64 with that haste, and 0.12 without. It makes a bare adatom, which real growth may not need."}}, "optB88-vdW": {"°C": [100, 150, 200, 250, 300, 350, 400], "Ti in a cycle": [0, 0, 0, 0, 0.092, 1.5, 2.1], "Si in a cycle": [0, 0, 0, 0, 0.18, 3.0, 4.2], "Ti from the precursor alone": [0, 0, 0, 0, 0, -0.029, "etches all within reach"], "at_300_°C_where_the_cycles_give_no_growth": {"left_on_each_nm2": {"Si*": 14, "TiI2*": 1.5, "I*": 0.96, "TiI3*": 0.78}, "most_limiting_step": "TiI* → Ti* + I*, in the dose and purge of Si3H8. Its barrier on the bare face is 0.68 eV. Made ten times faster both ways, it raises the growth a few cycles later from 0.092 to 0.43, the most of 17 tried that pile up no residue. Over the last 20 of 200 more cycles the mean growth is 0.43 with that haste, and 0.092 without. It makes a bare adatom, which real growth may not need."}}, "RPBE": {"outcomes": {"50 to 225 °C": "no growth of TiSi2", "425 to 650 °C": "etching; a dose converts or removes nearly all of the main solid within reach, so the amounts may depend on that assumed depth"}, "°C": [100, 150, 200, 250, 300, 350, 400], "Ti in a cycle": [0, 0, 0, 0.16, 1.2, 0.59, -3.7], "Si in a cycle": [0, 0, 0, 0.32, 2.4, 1.2, -7.5], "Ti from the precursor alone": [0, 0, 0, -0.067, "etches all within reach", "etches all within reach", "etches all within reach"], "at_225_°C_where_the_cycles_give_no_growth": {"left_on_each_nm2": {"Si*": 14, "TiI2*": 2.8, "I*": 0.21}, "most_limiting_step": "TiI* → Ti* + I*, in the dose and purge of Si3H8. Its barrier on the bare face is 0.69 eV. Made ten times faster both ways, it raises the growth a few cycles later from 0.017 to 0.087, the most of 13 tried that pile up no residue. Over the last 20 of 200 more cycles the mean growth is 0.087 with that haste, and 0.017 without. It makes a bare adatom, which real growth may not need."}}, "rev-vdW-DF2, if every adsorbate crowds every other": {"50 to 400 °C": "no growth of TiSi2", "425 to 525 °C": "self-limited growth", "550 to 575 °C": "self-limited growth; a dose converts or removes nearly all of the main solid within reach, so the amounts may depend on that assumed depth", "600 to 650 °C": "etching; a dose converts or removes nearly all of the main solid within reach, so the amounts may depend on that assumed depth"}}, "one_simulated_cycle": {"about": "Cycle 4 of rev-vdW-DF2's simulation at 375 °C, on each nm². Only the largest amounts are given.", "doses": [{"dose": "TiI4", "gases_given_off_less_taken_up": {"TiI4(g)": -2.8, "SiI2(g)": 1.7, "SiI4(g)": 1.1, "TiI3(g)": 0.5}, "left_after_its_purge": {"Si*": 5.5, "I*": 5.2, "SiI*": 1.9, "TiI2*": 0.079}, "change_in_solids": {"TiSi2(s)": 1.9, "TiSi(s)": 0.23}}, {"dose": "Si3H8", "gases_given_off_less_taken_up": {"H2(g)": 10, "Si3H8(g)": -2.6, "SiI2(g)": 0.27, "SiI4(g)": 0.2, "SiH3I(g)": 0.16, "TiI4(g)": 0.092, "HI(g)": 0.013}, "left_after_its_purge": {"Si*": 14, "I*": 5.4}, "change_in_solids": {"TiSi2(s)": 0.32, "TiSi(s)": -0.23}}]}, "simulated_window_up_to_400_°C": {"rev-vdW-DF2": "325 to 400 °C", "r²SCAN+rVV10": "375 to 400 °C", "optB88-vdW": "325 to 400 °C", "RPBE": "250 to 350 °C", "agreement": "All have one, but no temperature is in all of them.", "rev-vdW-DF2, if every adsorbate crowds every other": "none", "rev-vdW-DF2, if the steps whose tops weren't found have no barrier": "325 to 400 °C", "rev-vdW-DF2, if a metal atom can join or leave the film with one halogen, as at a kink": "175 to 400 °C"}}